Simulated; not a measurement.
{"formula": "BaSrCa3", "space_group": "Cmcm", "property": "Bader charges", "method": {"name": "r²SCAN, with Bader's analysis of the density", "program": "our DFT code", "known_error": "In our tests on over 100 crystals, our DFT code's and VASP's mean charges of an element differed by 0.01 e in the median, and by about 0.3 e at most, in perchlorates, where our DFT code's match a calculation with all the electrons."}, "notes": ["Sites are numbered by element in the order of the structure's list, and are given only where an element's atoms differ by 0.05 e or more.", "A Bader charge is not an oxidation state: in a salt it's usually smaller, and in an alloy it also counts how the atoms share the space.", "Our own script averages the atoms' charges, and gives any maximum of the density on a bond between two like atoms of a non-metal or metalloid to those atoms.", "Electrons between the atoms, as in an electride, count as an atom's unless the density has a maximum there."], "caution": "The crystal's structure or ground state is in some doubt; see the notes after the results.", "values": {"mean_charges_e": {"Ba": 0.54, "Sr": 0.54, "Ca": -0.36}, "charges_of_unlike_sites_e": {"Ca1": 0.38, "Ca2": -0.67, "Ca3": -0.79}, "mean_basin_volumes_Å3": {"Ba": 45.0, "Sr": 40.3, "Ca": 54.3}}, "structure": {"cell": {"a": 6.559, "b": 23.241, "c": 6.513}, "sites": [["Ba", "4c", 0, 0.1547, 0.25], ["Sr", "4c", 0, 0.9496, 0.25], ["Ca", "4c", 0, 0.3482, 0.25], ["Ca", "4c", 0, 0.5482, 0.25], ["Ca", "4c", 0, 0.7496, 0.25]], "relaxed_in": "r²SCAN", "starting_structure": "a calculated one from the Alexandria database"}, "ground_state": {"method": "r²SCAN", "program": "our DFT code", "energy_above_hull_meV_per_atom": 30, "magnetic_order": "none", "kind_of_order_is_decided_in_this_method": false}, "notes_on_the_results": {"notes": ["The remaining notes are on the crystal's structure and ground state.", "No moments are counted, by the atomic spheres and the net moment, but the run that gives the ground state's energy is spin-polarised, which the real crystal may not be. Its spin density's absolute value adds up to 0.40 μB per atom. Other results here may be for a state without spin. A rougher run with a net moment of 1 μB held in the primitive cell lay 6.9 meV per atom lower, so a state with moments probably lies lower."]}, "run_times": {"this_property": ["Our DFT code, r²SCAN single point with Bader charges (10 atoms, 224 k-points, spin-polarised): 2.3 min on 16 vCPUs (AMD EPYC)."]}}